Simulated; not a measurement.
{"defect": "Mo in place of Hf", "place": "10.4 Å from the electrode's outer plane at interface 1, in the monoclinic HfO₂", "stack": "monoclinic HfO₂(010) between Mo(110) electrodes", "series": ["Mo in place of the oxide's cation, in a stack of monoclinic HfO₂(010) between Mo(110) electrodes, by its depth", "Impurities in place of the oxide's cation in the middle of the oxide, in a stack of monoclinic HfO₂(010) between Mo(110) electrodes, by the element", "Mo in place of the oxide's cation in the middle of the oxide, for monoclinic HfO₂ between electrodes, by the electrode"], "model": "The clean cell has 243 atoms and an area of 107 Å², with sides of 10.6 and 10.2 Å. It repeats the electrode and the oxide with no vacuum, so it's a shorted capacitor with two interfaces, whose outer planes of metal are 21.0 Å apart. The electrode is 5 atomic planes of bcc Mo(110). It's strained by +2.5% and −1.0% in the plane, to fit the oxide, which has r²SCAN's lattice. The oxide has its exact formula, with no further oxygen for the electrode. From interface 1 to 2, its planes of 8 cations have 8, 16, 16, 16, 16, 16, 16 and 8 O atoms before, between and after them. The learned potential PET-MAD annealed its faces from 2200 K, with springs that kept the electrode whole and the layers from mixing. r²SCAN took the lowest of 3 such stacks, tried 14 local disturbances on it (none of the last round lowered it by over 0.06 eV), and relaxed its atoms and period. It is one model, and a real interface has many structures.", "method": "Plane-wave PAW DFT, with waves that fade out about a cutoff of 510 eV and end at 561, a shifted 2×2×1 k-mesh and 0.2 eV of Gaussian smearing, extrapolated to none. The meta-GGA r²SCAN and the screened hybrid HSE06 each relaxed all the atoms, and the meta-GGA LAK is a single point on r²SCAN's structures. Each functional's last run had a search for lower electronic states, and a free spin unless a note says otherwise. A hybrid gives the oxide the widest gap of these, and is the least suited to the metal. The learned potential PET-MAD relaxed 14 starts at this site. r²SCAN relaxed 2 of the resulting forms, and then the lowest with its ions moved as for a higher and a lower charge. HSE06 began from r²SCAN's lowest, from any near rival of another charge, and with those moves if a level lay near the Fermi level. Before r²SCAN's lowest form was chosen, another learned potential relaxed 64 distortions of the best so far, which gave no new form to try. The lattice is the clean stack's. Every formation energy includes r²SCAN's step to a 4×4×1 mesh, which is +0.01 eV. The oxide's band edges are its bulk's in the same functional, lined up by the potential at its inner atoms. The cell is neutral, so any charge on the defect comes from the electrodes, whose Fermi level sets it. Every value is for this cell's 9.4 × 10¹³ defects per cm², with no correction to a lone defect. Inside the oxide that density favours smaller charges, lowers a positive defect's levels and raises a negative one's. No value has vibrations or temperature.", "known_errors": "Against 10 measured barriers for electrons, in stacks with stoichiometric interfaces, HSE06 was 1.34 eV off on average (42% of their size), mostly too low. That failed our check, as it did no better between like cases than predicting no change. Against 8 measured barriers for electrons, in stacks with oxidised interfaces, HSE06 was 0.80 eV off on average (25% of their size), mostly too low. That failed our check, as it did no better between like cases than predicting no change. A defect's shift of the barrier had the measured sign in 9 of 9 cases in HSE06, as a median over sites, though 7 of those medians were under 0.1 eV. No formation energy or size of a shift was checked. Where this model's barriers differ from a real gate's, a defect inside the oxide can take another charge there, and its energy differs by about its charge times that. In r²SCAN, doubling the cell's area (at one k-point) lowered the formation energies of charged defects inside the oxide by 0.07 to 0.21 eV in HfO₂ (four cases, averaging 3.5% of their mean size) and by 0.4 to 0.5 eV in SiO₂ (three, 23%). It moved two in amorphous Al₂O₃ by −0.1 and +0.7 eV, the second of which had rebuilt the small cell's glass, and two at an interface by up to 0.06 eV. A harder search, from other random starts, agreed within 0.02 eV in 22 of 23 sampled cases, and lowered one O vacancy in a glass by 1.4 eV (23%). Both used only PET-MAD. Further starts from another learned potential lowered 5 of 50 cases by over 0.1 eV, by a median of 0.4 eV (19%) and up to 4.8, and the method says whether this case had those. No search annealed, so a lower form can still be missed, above all in a glass.", "notes": ["In r²SCAN charge 0 is only 0.08 eV higher."], "conventions": "A formation energy exchanges atoms with bcc Mo and hcp Hf. A solid element has its r²SCAN structure and no spin, and a hybrid's energy for a metal is a doubtful zero. Edges and peaks count from the Fermi level, and the near atoms' places from the defect, with z rising through the oxide from interface 1 to 2. The barrier runs from the Fermi level to the oxide's conduction edge, and HSE06's is for its own relaxed stack. The bands' shift fades towards a far electrode because the two are shorted. A peak is one in the density of Kohn–Sham states on the oxide's atoms near the defect, between −5 and +2.8 eV, and isn't a charge transition level. An orbital of both spins that lay wholly on those atoms would count as two states. The defect's charge state counts from the clean site, and is inferred from the count of electrons, the spin and the electrode's gain of Bader electrons, where those agree. Other charge states are given if they were found within 0.7 eV in r²SCAN, or 0.35 in HSE06. The electrode's gain is a tenth to four fifths of the charge, since the oxide's polarisation offsets part of it, and its outer layer can take part.", "the_site_in_the_clean_stack_in_r²SCAN": [{"atom": "Hf156", "bonds_angstrom": ["O 2.05", "O 2.05", "O 2.15", "O 2.15", "O 2.17", "O 2.23", "O 2.24"], "bader_charge": 2.73}], "formation_energy_eV": {"HSE06": 5.55, "LAK": 5.21, "r²SCAN": 5.75}, "inferred_charge_state": {"HSE06": "−1", "LAK": "−1", "r²SCAN": "−1"}, "other_charge_states_found_eV_higher": {"HSE06": {"0": 0.19}, "LAK": {"0": 0.2}, "r²SCAN": {"0": 0.08}}, "electron_barrier_of_the_clean_interface_eV": {"HSE06": 1.46, "LAK": 1.26, "r²SCAN": 1.12}, "agreement_of_the_functionals": {"formation_energy": "the same sign in all, with a spread of 0.54 eV, or 10% of its mean size"}, "relaxed_structure": {"HSE06": {"bonds_angstrom": {"Mo244": {"O164": 2.02, "O153": 2.06, "O140": 2.11, "O173": 2.17, "O147": 2.23, "O168": 2.25}}, "largest_move_of_a_host_atom_angstrom": {"within 5 Å": 0.23, "beyond": 0.08}, "near_atoms_angstrom": {"Mo244": [0.0, 0.0, 0.0], "O164": [-0.18, 1.73, 1.02], "O153": [1.64, 0.98, -0.78], "O140": [-1.05, 0.91, -1.59], "O173": [1.2, -0.98, 1.51], "O147": [1.08, -1.52, -1.23], "O168": [-1.48, -1.0, 1.38], "O150": [-1.7, -1.64, -1.23], "Hf161": [1.58, 2.71, 0.34], "Hf137": [2.47, -0.11, -2.27], "Hf163": [2.39, -2.35, 0.32], "Hf182": [-0.25, -2.35, 2.49], "O177": [2.48, 1.65, 1.84], "Hf134": [-0.25, -2.34, -2.63], "Hf136": [-2.78, -0.13, -2.21], "O166": [0.65, -3.39, 0.98], "Hf162": [-2.87, -2.36, 0.32]}}, "r²SCAN": {"bonds_angstrom": {"Mo244": {"O164": 2.02, "O153": 2.07, "O140": 2.1, "O173": 2.17, "O147": 2.24, "O168": 2.25}}, "largest_move_of_a_host_atom_angstrom": {"within 5 Å": 0.22, "beyond": 0.08}}}, "other_minima_without_the_electronic_search": {"HSE06": [{"eV_higher": 0.19, "bonded_to": "seven O", "spin_in_the_oxide_muB": 2.0}], "r²SCAN": [{"eV_higher": 0.08, "bonded_to": "seven O", "spin_in_the_oxide_muB": 2.0}]}, "electrons": {"HSE06": {"oxide_edges_nearest_the_defect_in_the_clean_stack_eV": {"valence": -4.21, "conduction": 1.48}, "those_edges_as_the_layer_of_defects_shifts_them_eV": {"valence": -3.92, "conduction": 1.76}, "peaks_that_it_adds_in_that_gap": [{"eV": -1.47, "state": "filled", "states_on_the_near_atoms": 2.1, "mostly_on": ["Mo244"]}], "bader_electrons_gained_by_the_electrode": -0.25, "bader_charges": {"Mo244": 1.98, "O164": -1.31, "O153": -1.32, "O140": -1.33, "O173": -1.38, "O147": -1.39, "O168": -1.39}, "their_changes_from_the_clean_stack": {"O164": 0.05, "O153": 0.05, "O140": 0.03, "O173": 0.03, "O147": 0.02, "O168": 0.02}, "spin_on_the_near_atoms_muB": 2.91, "shift_of_the_oxide's_bands_eV_by_distance_from_that_interface": {"4 Å": 0.1, "7 Å": 0.24, "10 Å": 0.29, "14 Å": 0.2, "17 Å": 0.1}}, "LAK": {"oxide_edges_nearest_the_defect_in_the_clean_stack_eV": {"valence": -3.53, "conduction": 1.27}, "those_edges_as_the_layer_of_defects_shifts_them_eV": {"valence": -3.23, "conduction": 1.57}, "peaks_that_it_adds_in_that_gap": [{"eV": -0.92, "state": "filled", "states_on_the_near_atoms": 1.9, "mostly_on": ["Mo244"]}, {"eV": -0.49, "state": "filled", "states_on_the_near_atoms": 1.0, "mostly_on": ["Mo244"]}], "bader_electrons_gained_by_the_electrode": -0.26, "bader_charges": {"Mo244": 1.99, "O164": -1.32, "O153": -1.32, "O140": -1.33, "O173": -1.38, "O147": -1.4, "O168": -1.39}, "their_changes_from_the_clean_stack": {"O164": 0.05, "O153": 0.05, "O140": 0.03, "O173": 0.03, "O147": 0.02, "O168": 0.03}, "spin_on_the_near_atoms_muB": 2.9, "shift_of_the_oxide's_bands_eV_by_distance_from_that_interface": {"4 Å": 0.11, "7 Å": 0.25, "10 Å": 0.3, "14 Å": 0.22, "17 Å": 0.11}}, "r²SCAN": {"oxide_edges_nearest_the_defect_in_the_clean_stack_eV": {"valence": -3.46, "conduction": 1.13}, "those_edges_as_the_layer_of_defects_shifts_them_eV": {"valence": -3.17, "conduction": 1.41}, "peaks_that_it_adds_in_that_gap": [{"eV": -0.77, "state": "filled", "states_on_the_near_atoms": 1.9, "mostly_on": ["Mo244"]}, {"eV": -0.34, "state": "filled", "states_on_the_near_atoms": 1.0, "mostly_on": ["Mo244"]}], "bader_electrons_gained_by_the_electrode": -0.23, "bader_charges": {"Mo244": 1.96, "O164": -1.29, "O153": -1.29, "O140": -1.3, "O173": -1.36, "O147": -1.37, "O168": -1.36}, "their_changes_from_the_clean_stack": {"O164": 0.05, "O153": 0.05, "O140": 0.04, "O173": 0.03, "O147": 0.02, "O168": 0.02}, "spin_on_the_near_atoms_muB": 2.88, "shift_of_the_oxide's_bands_eV_by_distance_from_that_interface": {"4 Å": 0.11, "7 Å": 0.23, "10 Å": 0.28, "14 Å": 0.2, "17 Å": 0.1}}}, "run_times": ["search of the defect's forms with the learned potential PET-MAD (243 atoms): 149 s on 16 vCPUs (AMD EPYC).", "relaxation with r²SCAN (243 atoms): 127 s on 16 vCPUs (AMD EPYC).", "single point with r²SCAN, 4 runs (243 atoms): 264 to 1,985 s each on 32 vCPUs (AMD EPYC, AMD EPYC 9755, Intel Xeon).", "relaxation with r²SCAN, 2 runs (243 atoms): 1,195 to 2,460 s each on 32 vCPUs (Intel Xeon).", "relaxation with r²SCAN, 2 runs (243 atoms): 37 to 44 s each on one H100.", "relaxations with a learned potential, and not DFT (243 atoms): 9 s on one shared H100.", "single point with r²SCAN (243 atoms): 2,320 s on 60 vCPUs (Intel Xeon).", "single point with HSE06, 2 runs (243 atoms): 216 to 222 s each on one H200.", "relaxation with HSE06 (243 atoms): 44 s on one H100.", "relaxation with HSE06, 3 runs (243 atoms): 1,122 to 4,394 s each on 60 vCPUs (AMD EPYC, Intel Xeon).", "run in the DFT code that needed a larger machine, 2 runs (243 atoms): 2,760 to 8,325 s each on 60 vCPUs (AMD EPYC, Intel Xeon).", "single point with HSE06, 2 runs (243 atoms): 202 to 238 s each on one H100.", "single point with LAK, 3 runs (243 atoms): 887 to 1,916 s each on 32 vCPUs (AMD EPYC, Intel Xeon)."]}